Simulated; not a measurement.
{"formula": "CaFe2CmO6", "space_group": "P-1", "property": "magnetic ground state among collinear orders", "method": {"name": "r²SCAN+U (U = 2.5 eV on Fe)", "program": "dft", "known_error": "On oxides and halides with a U in our tests, it told rightly whether a magnet has a net moment or is an antiferromagnet in 158 of 184, missed measured ordered moments by 0.3 μB on average, and gave an order to 10 of 11 that really have none."}, "notes": ["The moments are spins alone, and a site's is that within a sphere whose radius is about 0.4 of its atom's shortest bond.", "A label such as Fe1 counts that element's sites, in the structure's order.", "The values with spin–orbit coupling rest on a further run, with no atom moved and the spins started along c. All the others leave it out.", "Nearly all the compounds of Cm from which the hull is built are copies of like elements' compounds, so a missing competing phase is likelier than usual.", "The fillings of the 5f orbitals in these states weren't compared, so some of the difference between them may not be a coupling of the spins.", "The ground state's band edges weren't searched for again with spin–orbit coupling, so its gap with that may be too wide. The ground state's two gaps alone don't show whether spin–orbit coupling has inverted the bands.", "In our tests on oxides, the gap in r²SCAN with a U missed measured ones by 0.5 eV on average, and was about as often too wide as too narrow."], "caution": "Some of these results are doubtful; see the notes after them.", "values": {"magnetic_order": "antiferromagnetic", "kind_of_order_is_decided_in_this_method": true, "net_moment_μB_per_formula_unit": 0.0, "site_moments_μB": {"Fe1": [3.81, -3.81], "Fe2": [3.58, -3.58], "Fe3": [3.54, -3.54], "Fe4": [3.81, -3.81], "Cm": [6.38, -6.38], "O1": [0.08, -0.08], "O2": [0.1, -0.1], "O3": [0.09, -0.09], "O5": [0.03, -0.03], "O6": [0.09, -0.09]}, "with_spin_orbit": {"sizes_of_spin_moments_μB": {"Fe": {"from": 3.54, "to": 3.81}, "Cm": 6.18}}, "without_it_on_the_same_k_points": {"sizes_of_spin_moments_μB": {"Fe": {"from": 3.54, "to": 3.81}, "Cm": 6.38}}, "list_of_orders": [{"order": "Cm opposed to Fe (spins opposed in all of the Cm–Fe pairs at 3.14 Å, all at 3.27 Å, all at 3.36 Å and none of the Fe–Fe pairs at 3.84 Å)", "energy_meV_per_magnetic_atom": -17.4}, {"order": "the ground state's order (spins opposed in all of the Cm–Fe pairs at 3.14 Å, all at 3.27 Å, none at 3.36 Å and 1/3 of the Fe–Fe pairs at 3.84 Å)", "energy_meV_per_magnetic_atom": -15.3}, {"order": "spins opposed in half of the Cm–Fe pairs at 3.14 Å, half at 3.27 Å, half at 3.36 Å and none of the Fe–Fe pairs at 3.84 Å", "energy_meV_per_magnetic_atom": -10.9}, {"order": "parallel spins", "energy_meV_per_magnetic_atom": 0}, {"order": "spins opposed in half of the Cm–Fe pairs at 3.14 Å, half at 3.27 Å, half at 3.36 Å and all of the Fe–Fe pairs at 3.84 Å", "energy_meV_per_magnetic_atom": 66}]}, "structure": {"cell": {"a": 5.4, "b": 5.529, "c": 7.591, "alpha": 89.49, "beta": 90.24, "gamma": 91.6}, "sites": [["Ca", "2i", 0.0151, 0.55, 0.2491], ["Fe", "1a", 0, 0, 0], ["Fe", "1b", 0, 0, 0.5], ["Fe", "1e", 0.5, 0.5, 0], ["Fe", "1h", 0.5, 0.5, 0.5], ["Cm", "2i", 0.49, 0.0521, 0.2502], ["O", "2i", 0.0838, 0.0249, 0.7446], ["O", "2i", 0.2069, 0.2807, 0.4504], ["O", "2i", 0.2177, 0.2954, 0.0466], ["O", "2i", 0.2899, 0.8026, 0.0406], ["O", "2i", 0.3009, 0.7875, 0.4587], ["O", "2i", 0.4147, 0.5178, 0.7558]], "relaxed_in": "r²SCAN+U (U = 2.5 eV on Fe)", "starting_structure": "a guess, made by putting other elements into another crystal's structure, with its cell estimated from like compounds, by learned potentials and a fit to DFT's volumes"}, "ground_state": {"method": "r²SCAN+U", "program": "dft", "energy_above_hull_meV_per_atom": 2}, "notes_on_the_results": {"notes": ["By their coarse meshes of k-points, the list's energies can be several meV off.", "Spins are opposed in all of the Cm–Fe3 pairs at 3.11 Å and in all of the Cm–Fe4 pairs at 3.13 Å. The pairs that O bridges at over 140° are Fe–O–Fe at 3.80 Å (152°), all parallel; and Fe–O–Fe at 3.92 Å (153 to 154°), all opposed.", "This is the lowest state found from 36 collinear starts. The list's distances and energies, per Fe or Cm atom, are from rougher runs with fewer k-points, on the structure relaxed from parallel spins. With the two compared states relaxed and with the full k-points, this state lies 27 meV per Fe or Cm atom below parallel spins. The order that is lowest in the list ends 9.1 meV per Fe or Cm atom above this one. The list leaves out further states, from −6.6 up.", "The electrons with a U may settle in several states, and this is the lowest that a search found in this cell."]}}